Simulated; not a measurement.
{"formula": "Co3Si", "space_group": "Pnma", "property": "electric field gradients and quadrupole couplings", "method": {"name": "r²SCAN", "program": "dft", "known_error": "In our tests on 74 crystals, none a known magnet or with a U, 83 quadrupole couplings lay typically 10% from the measured ones, but small ones can be far off, and in four salts with nearly degenerate d orbitals Fe's Mössbauer splittings were mostly 1.6 to 3 times too large."}, "notes": ["The gradients are for atoms at rest. Vzz is the tensor's principal value of largest size. A coupling is the size of eQVzz/h, for the isotope's tabulated quadrupole moment Q (Stone, IAEA, INDC(NDS)-0833, 2021). A site's number counts its element's sites in the structure's order.", "The remaining notes are on the crystal's structure and ground state.", "r²SCAN puts the magnetic metals Cr, Fe and Co too low in energy beside many of their compounds, so one that has been made can seem unstable, most of all where that element is among its competing phases.", "r²SCAN can give a metal moments that are too large, or that the real one lacks, and can choose the wrong order."], "caution": "Some of these results are doubtful; see the notes after them.", "values": {"sites": {"Co1": {"Vzz_1e21_V_per_m2": -2.46, "asymmetry": 0.43, "Vzz_axis": "at 86° to its shortest bond (to Si)", "isotope": "59Co", "quadrupole_coupling_size_MHz": 25.0, "highest_NQR_line_MHz": 5.25}, "Co2": {"Vzz_1e21_V_per_m2": -3.22, "asymmetry": 0.68, "isotope": "59Co", "quadrupole_coupling_size_MHz": 32.7, "highest_NQR_line_MHz": 6.65}, "Si": {"Vzz_1e21_V_per_m2": 1.9, "asymmetry": 0.22}}}, "structure": {"cell": {"a": 4.702, "b": 7.616, "c": 4.732}, "sites": [["Co", "4c", 0.0137, 0.25, 0.0507], ["Co", "8d", 0.2091, 0.5092, 0.2925], ["Si", "4c", 0.0324, 0.25, 0.5432]], "relaxed_in": "r²SCAN", "starting_structure": "a calculated one from the Alexandria database"}, "ground_state": {"method": "r²SCAN", "program": "dft", "energy_above_hull_meV_per_atom": 96, "magnetic_order": "ferrimagnetic"}, "notes_on_the_results": {"notes": ["By Löwdin's projections, Co1's d orbitals hold 8.01 electrons, and dxy + dx²−y² − (dxz + dyz)/2 − dz² is +0.01, with z along the axis of Vzz; Co2's d orbitals hold 7.83 electrons, and dxy + dx²−y² − (dxz + dyz)/2 − dz² is −0.14, with z along the axis of Vzz. These counts move charge from anions to cations, so they compare only between sites with like neighbours, and to about 0.03 electron. A positive imbalance makes Vzz more positive, but uneven p orbitals, which aren't counted, often outweigh it.", "At Si, a coarser mesh of k-points may change the gradient by up to a quarter, or by 0.04 × 10²¹ V/m² where it is small.", "The gradients are those of the magnetic state, whose order, uneven filling of the orbitals or slight distortion can give a site a gradient or an asymmetry that the structure's symmetry forbids. Where it makes a site's atoms differ, the largest is given. Vzz runs from −3.22 to −2.54 at Co2. An NQR line leaves out the hyperfine field of that order, which would split it.", "The remaining notes are on the crystal's structure and ground state.", "The crystal lies 96 meV per atom above another structure of this formula, one built by analogy with a form of Fe₃Si, in space group Fm-3m.", "In its magnetic order, a distortion shifts atoms by up to 0.02 Å, which is averaged out in the structure that is given."]}, "run_times": {"this_property": ["r²SCAN single point with electric field gradients, 2 runs (16 atoms, spin-polarised): 4.0 min (512 k-points) and 4.7 min (1,080 k-points) on 16 vCPUs (Intel Xeon).", "r²SCAN single point (16 atoms, 512 k-points, spin-polarised): 2.9 min on 16 vCPUs (Intel Xeon).", "Together these used 3.1 vCPU-hours."]}}